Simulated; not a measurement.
{"formula": "CoRh2Ir", "space_group": "I-4m2", "property": "Bader charges", "method": {"name": "r²SCAN, with Bader's analysis of the density", "program": "our DFT code", "known_error": "In our tests on over 100 crystals, our DFT code's and VASP's mean charges of an element differed by 0.01 e in the median, and by about 0.3 e at most, in perchlorates, where our DFT code's match a calculation with all the electrons."}, "notes": ["A Bader charge is not an oxidation state: in a salt it's usually smaller, and in an alloy it also counts how the atoms share the space.", "Our own script averages the atoms' charges, and gives any maximum of the density on a bond between two like atoms of a non-metal or metalloid to those atoms.", "Electrons between the atoms, as in an electride, count as an atom's unless the density has a maximum there.", "The values leave out spin–orbit coupling.", "The remaining notes are on the crystal's structure and ground state.", "r²SCAN puts the magnetic metals Cr, Fe and Co too low in energy beside many of their compounds, so one that has been made can seem unstable, most of all where that element is among its competing phases.", "r²SCAN can give a metal moments that are too large, or that the real one lacks, and can choose the wrong order."], "values": {"mean_charges_e": {"Co": 0.53, "Rh": -0.08, "Ir": -0.36}, "mean_basin_volumes_Å3": {"Co": 9.8, "Rh": 13.8, "Ir": 15.9}}, "structure": {"cell": {"a": 3.792, "c": 7.413}, "sites": [["Co", "2a", 0, 0, 0], ["Rh", "2b", 0, 0, 0.5], ["Rh", "2c", 0, 0.5, 0.25], ["Ir", "2d", 0, 0.5, 0.75]], "relaxed_in": "r²SCAN", "starting_structure": "a calculated one from the Alexandria database"}, "ground_state": {"method": "r²SCAN", "program": "our DFT code", "energy_above_hull_meV_per_atom": 28, "magnetic_order": "ferromagnetic"}, "run_times": {"this_property": ["Our DFT code, r²SCAN single point with Bader charges (4 atoms, 3,888 k-points, spin-polarised): 3.8 min on 4 vCPUs (Intel Xeon)."]}}